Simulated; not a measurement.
{"material": "amorphous As₁₈Sb₁₁Sn₈Se₆₃", "nominal_atomic_percent": {"As": 18.0, "Sb": 11.0, "Se": 63.0, "Sn": 8.0}, "how_its_cells_were_made": "A learned potential (a NEP) cooled 6 melts of about 100 atoms (starting temperature 1200 K) at 0.7 K/ps, under 0.3 GPa, and another, PET-MAD, annealed them. VASP, in r²SCAN+rVV10 without spin, then relaxed each glass's atoms and volume at 0 K. The melts were cooled under a load, which was chosen to bring six trial glasses near their measured densities. So fast a quench leaves more disorder than a real glass has, and the composition may really crystallise or unmix.", "cell": "Number 2 of 6. One cell's values scatter about the glass's.", "atoms_in_the_cell": {"As": 19, "Sb": 11, "Se": 65, "Sn": 8}, "structure": {"method": "A learned potential's quench, last relaxed in r²SCAN+rVV10 by our DFT code.", "cubic_cell_side_angstrom": 14.458, "positions_angstrom": {"As": [[9.27, 4.89, 9.06], [10.01, 7.87, 7.03], [13.14, 8.25, 9.86], [2.1, 12.43, 1.43], [0.09, 13.66, 7.21], [11.89, 1.62, 11.92], [5.53, 4.43, 1.18], [2.25, 4.08, 13.87], [8.81, 1.68, 7.7], [4.17, 8.4, 4.59], [2.29, 1.93, 6.22], [1.79, 11.34, 12.34], [4.18, 13.74, 11.25], [7.58, 13.32, 11.87], [1.05, 8.17, 2.48], [10.44, 8.49, 0.41], [9.28, 8.85, 11.82], [10.62, 13.96, 4.83], [6.81, 8.67, 1.53]], "Sb": [[0.87, 0.54, 10.89], [4.21, 5.85, 10.18], [10.68, 11.63, 10.43], [11.78, 7.94, 3.95], [6.96, 1.07, 2.38], [7.27, 12.15, 6.79], [1.34, 6.44, 7.92], [14.06, 0.4, 2.45], [7.03, 5.92, 12.38], [3.81, 11.28, 7.64], [12.46, 4.9, 0.07]], "Se": [[4.04, 2.44, 4.61], [13.65, 4.17, 6.36], [1.75, 14.15, 5.49], [4.98, 13.46, 7.06], [1.57, 13.19, 9.09], [6.15, 2.24, 0.11], [3.78, 13.97, 2.6], [6.49, 8.57, 3.95], [1.21, 14.11, 14.42], [3.23, 2.46, 12.34], [12.52, 0.95, 4.64], [0.12, 12.28, 2.74], [9.02, 9.71, 1.94], [8.23, 2.86, 9.77], [13.91, 2.72, 12.85], [9.1, 9.71, 9.56], [12.35, 9.86, 0.92], [11.96, 14.4, 0.95], [10.21, 6.33, 5.13], [4.91, 11.53, 10.21], [8.97, 2.46, 3.23], [3.66, 9.98, 11.5], [12.96, 7.05, 12.06], [1.93, 9.62, 14.04], [7.41, 12.44, 4.13], [0.97, 8.63, 9.3], [10.91, 6.52, 1.77], [8.18, 13.65, 1.04], [6.82, 1.91, 6.34], [10.3, 3.55, 13.9], [0.45, 6.74, 0.69], [5.47, 10.6, 0.93], [6.95, 8.56, 12.47], [7.35, 6.05, 8.01], [11.44, 11.98, 3.71], [9.3, 9.87, 5.88], [9.74, 11.09, 12.79], [9.17, 13.72, 10.11], [12.98, 6.06, 8.83], [2.62, 2.91, 1.51], [12.85, 14.24, 10.67], [7.56, 5.51, 0.48], [4.2, 5.58, 14.03], [3.26, 10.69, 4.47], [10.14, 3.34, 6.67], [10.94, 13.29, 7.2], [1.81, 5.76, 11.27], [0.91, 8.03, 5.83], [4.39, 3.44, 9.29], [3.28, 7.33, 2.61], [12.87, 3.61, 2.3], [4.75, 13.2, 13.51], [4.2, 4.66, 5.39], [6.14, 0.51, 10.75], [11.71, 3.31, 10.17], [0.68, 3.13, 4.87], [8.86, 0.17, 13.47], [14.35, 6.7, 4.16], [9.42, 5.83, 11.39], [14.01, 10.76, 11.66], [0.85, 2.42, 9.09], [6.01, 9.93, 7.21], [3.92, 7.18, 7.97], [12.34, 8.58, 6.85], [14.36, 11.39, 6.59]], "Sn": [[5.85, 4.08, 7.3], [5.17, 11.8, 3.15], [3.6, 0.98, 0.0], [10.87, 2.18, 1.53], [13.96, 8.88, 13.57], [14.17, 4.24, 10.56], [12.4, 2.01, 7.56], [11.75, 11.08, 6.12]]}}, "density": {"method": "The volume that VASP's r²SCAN+rVV10 gave after the learned potential's quench.", "known_error": "It was about 4% under the measured density in 32 chalcogenide glasses and films.", "g_per_cm3": 4.86}, "thermal_conductivity": {"method": "Calculated by the harmonic theory of Allen and Feldman, in r²SCAN+rVV10 without spin, by our plane-wave PAW DFT code. That relaxed the cell's atoms again at its volume, to 0.003 eV/Å, and found its force constants by perturbation theory, at 300 eV and Γ. They were interpolated to 4×4×4 wavevectors, with the long-ranged forces of the Born charges. A mode's diffusivity sums its couplings to the others by the heat flux, and we gave that sum's delta function a Gaussian's standard deviation of 0.35 meV, which is four spacings of the lower half of the modes. The modes have Bose–Einstein statistics, and the structure is frozen at every temperature. Anharmonicity, the long free paths of sound waves, any electrons' heat and a film's interfaces are left out.", "known_error": "It usually reads low, and it failed its check on changes. For about 35 chalcogenide glasses and films at room temperature, it gave a median of about 0.75 of the measured value, and 0.6 to 1.15 for eight in ten. Most bulk selenides read about 0.7, as did Ge₂Sb₂Te₅, the best-measured film, while one laboratory's films and two Te-rich glasses mostly read high. It followed the changes among bulk Ge–Ga–Se glasses, but among like tellurides it did worse than assuming none. Other temperatures are unchecked, and many such glasses soften or crystallise below 600 K.", "at_300_k_w_per_m_k": 0.155, "along_x_y_and_z_at_300_k_w_per_m_k": [0.172, 0.132, 0.16], "by_temperature_w_per_m_k": {"100 K": 0.139, "150 K": 0.148, "200 K": 0.152, "250 K": 0.154, "300 K": 0.155, "400 K": 0.156, "500 K": 0.156, "600 K": 0.157}}, "run_times": ["r²SCAN+rVV10 relaxation, perturbation theory with a field and Allen–Feldman sums in our DFT code (103 atoms): 1,399 s on 16 vCPUs (AMD EPYC)."]}